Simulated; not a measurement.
{"formula": "Zn2SiO4", "space_group": "Pnma", "property": "point defect", "of": {"defect": "interstitial Zn"}, "method": {"name": "HSE06 supercell at one k-point, with the atoms held where r²SCAN left them after a search in PBEsol, and corrected for its size", "program": "VASP 6.6.1, with our DFT code for the band gap and the permittivities, and pydefect 0.10.1 for the correction", "known_error": "This sort of defect wasn't checked systematically, but donors' levels deeper than 0.1 eV were 0.3 eV from measured ones on average, and anion vacancies' 0.5 eV."}, "notes": ["Charges from +2 to 0 were calculated, in a supercell of 112 atoms whose images lie 12.1 Å apart. There, at one mean-value k-point, away from Γ, VASP relaxed six defect structures with PBEsol, and then, with r²SCAN, the best at each charge that the defect held. A relaxation stops, often at its first step in the second functional, once it is predicted to gain under 4 meV more in the first or 8 meV in the second, and that gain is counted. One that runs out of steps may have up to 50 meV left. The size correction (after Kumagai and Oba) uses a static permittivity of 6.2 to 6.8 by axis.", "Each charge's spin was chosen at a k-point that splits degenerate levels, and in PBEsol unless another came close there, so a higher one may be the true one. Only its likeliest places were calculated, so a lower one may have been missed. Only the nearest neighbours are listed, so longer bonds may be left out.", "The remaining notes are on the crystal's structure and ground state.", "The measured crystal that matches it was made under high pressure, and may be only metastable at normal pressure.", "A real form can lie above another if it is made at high pressure or temperature. DFT can also misrank two forms, as r²SCAN puts rutile above anatase, and hcp Co above bcc.", "The gap in r²SCAN is typically 20 to 30% too narrow, by our tests."], "caution": "Some of these results are doubtful; see the notes after them.", "values": {"host_band_gap_eV": 4.71, "stable_charges": [2, 1, 0], "further_charges_may_be_stable": true, "transition_levels": [{"charges": "+2/+1", "above_valence_band_eV": 4.1, "below_conduction_band_eV": 0.6}, {"charges": "+1/0", "above_valence_band_eV": null, "below_conduction_band_eV": null}]}, "structure": {"cell": {"a": 10.279, "b": 6.657, "c": 5.064}, "sites": [["Zn", "8d", 0.156, 0.0004, 0.1755], ["Si", "4c", 0.4079, 0.25, 0.1767], ["O", "4c", 0.0606, 0.25, 0.2383], ["O", "4c", 0.3878, 0.25, 0.8567], ["O", "8d", 0.1629, 0.5497, 0.795]], "relaxed_in": "r²SCAN", "starting_structure": "a measured one from the Crystallography Open Database"}, "ground_state": {"method": "r²SCAN", "program": "our DFT code", "energy_above_hull_meV_per_atom": 14, "magnetic_order": "none"}, "notes_on_the_results": {"notes": ["VASP then ran HSE06 on two of the defect's structures and on the perfect cell, with the atoms held. Those are the states that were stable in r²SCAN or might become so, and the hybrid hasn't tested any other charge. The valence-band top is the perfect cell's highest level, moved by r²SCAN's step from its k-point to the true top, and the gap of 4.7 eV is HSE06's by our DFT code.", "As the Fermi level rises through the gap, the defect's charge goes from +2 to +1, then 0. (+2/+1) lies 4.10 eV above the valence-band top and 0.60 eV below the conduction-band bottom. (+1/0) isn't settled: at a charge of 0, a further electron may well be held like the one before it, but this method can't show by how much. It isn't known whether the defect can turn negative.", "Counting from the valence-band top, the study from r²SCAN's energies, in the same gap, has (+2/+1) at 3.59 eV; (+1/0) not settled. That study's energy at a charge of +1 isn't plain r²SCAN's, whose self-interaction tends to spread a carrier. The trapped electron's energy is taken from its orbital, as calculated in the same structure without that carrier. Not all of that study's levels are settled.", "At a charge of +2, it has 5 O at 1.97 to 2.31 Å. At a charge of +1, with one unpaired electron and 32% of the atoms' spin on one Zn, it has 5 O at 2.11 to 2.54 Å.", "With self-interaction taken out, the study in r²SCAN traps an electron 1.11 eV from the conduction-band bottom, at a charge of +1. Methods can differ by half an eV or more on such a carrier, even on one structure.", "HSE06 often makes so wide a gap too narrow, by a few tenths of an eV or, in the widest, by over 2 eV, so levels may lie further from one edge or both than is given, and one just inside the true gap may be missed.", "The remaining notes are on the crystal's structure and ground state.", "The crystal lies 14 meV per atom above another structure of this formula, a measured one (COD 9007627) in space group R-3."]}, "run_times": {"this_property": ["Our DFT code, r²SCAN single point (28 atoms, 36 k-points): 15 s on 4 vCPUs (AMD EPYC).", "Our DFT code, HSE06 single point (28 atoms, 18 k-points): 49 s on 16 vCPUs (AMD EPYC).", "Our DFT code, r²SCAN single point with band energies (28 atoms, 64 k-points, bands at 4 k-points): 20 s on 4 vCPUs (AMD EPYC).", "Our DFT code, r²SCAN DFPT Γ-point phonons, permittivity and Born charges with their ground state (28 atoms, 36 k-points, further k-points of its own for the field's response): 82 s on 16 vCPUs (AMD EPYC).", "pydefect, finite-size charge corrections, 11 runs: 2 to 5 s each on 4 vCPUs (AMD EPYC), summing to 32 s.", "Its runs, timed or not, include those on the perfect crystal, and the semilocal search for the defect's structures."]}}